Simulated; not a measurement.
{"formula": "Ti3Ga", "space_group": "Pm-3n", "property": "altermagnetism and spin splitting", "method": {"name": "r²SCAN", "program": "dft", "known_error": "Its classing of a given order agreed with a second analysis for all 137 antiferromagnets in our tests, so it is as sure as the calculated order and structure."}, "notes": ["In the calculated order, spins are opposed in half of the Ti–Ti pairs at 2.53 Å and in all at 3.10 Å. The real crystal's pattern can be another."], "caution": "The crystal's structure or ground state is in some doubt; see the notes after the results.", "structure": {"cell": {"a": 5.064}, "sites": [["Ti", "6c", 0.25, 0, 0.5], ["Ga", "2a", 0, 0, 0]], "relaxed_in": "r²SCAN", "starting_structure": "a calculated one from the Alexandria database"}, "values": {"is_altermagnet": false, "largest_spin_moment_within_a_sphere_μB": 0.45}, "ground_state": {"method": "r²SCAN", "program": "dft", "energy_above_hull_meV_per_atom": 12, "magnetic_order": "antiferromagnetic", "kind_of_order_is_decided_in_this_method": false}, "notes_on_the_results": {"notes": ["It isn't an altermagnet, since a translation takes one spin's atoms to the other's, which makes the two spins' bands the same at every k-point. None of the orders that were searched is one.", "The remaining notes are on the crystal's structure and ground state.", "The crystal lies 12 meV per atom above another structure of this formula, a measured one (COD 1523233) in space group P6_3/mmc.", "The magnetic order is undecided, since the lowest states are too close to rank with confidence. DFT often gives a metal weak moments that the real one lacks, so this one's may not be real."]}}